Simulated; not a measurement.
{"formula": "Er2FeC4", "space_group": "Ibam", "property": "magnetic ground state among collinear orders", "method": {"name": "r²SCAN", "program": "our DFT code", "known_error": "On metals of V to Ni other than oxides and halides in our tests, it told rightly whether a magnet has a net moment or is an antiferromagnet in 82 of 96, made strong magnets' net moments 14% too large on average, and gave moments to 13 of 22 that have no magnetic order. Its competing phases and elements may have used one too. Put on one zero, their energies agreed within 0.13 meV per atom in nine of ten, but about one magnetic run in fifty ended in another state."}, "notes": ["The moments are spins alone, and a site's is that within a sphere whose radius is about 0.4 of its atom's shortest bond.", "Er is calculated as trivalent, with its 4f electrons held in the core, so their moment and levels are left out. Its PAW file is pslibrary's, regenerated with an added f projector that was set by agreement with VASP."], "caution": "Some of these results are doubtful; see the notes after them.", "structure": {"cell": {"a": 7.424, "b": 9.462, "c": 4.958}, "sites": [["Er", "8j", 0.1562, 0.3556, 0], ["Fe", "4a", 0, 0, 0.25], ["C", "8j", 0.161, 0.6294, 0], ["C", "8j", 0.1665, 0.078, 0]], "relaxed_in": "r²SCAN", "starting_structure": "a calculated one from the Materials Project"}, "values": {"magnetic_order_without_4f_moments": "antiferromagnetic", "kind_of_order_is_decided_in_this_method": true, "net_moment_without_4f_moments_μB_per_formula_unit": 0.0, "site_moments_without_4f_moments_μB": {"Fe": [0.5, -0.5]}, "list_of_orders": [{"order": "the ground state's order (spins opposed in none of the Fe–Fe pairs at 2.48 Å and half at 6.01 Å)", "energy_meV_per_magnetic_atom": -4.3}, {"order": "no moments", "energy_meV_per_magnetic_atom": 0}]}, "ground_state": {"method": "r²SCAN", "program": "our DFT code", "energy_above_hull_meV_per_atom": 0}, "notes_on_the_results": {"notes": ["By their coarse meshes of k-points, the list's energies can be several meV off.", "Spins are parallel out to 4.96 Å, and opposed in half of the Fe–Fe pairs at 6.01 Å and in half at 6.50 Å. The spins form alternating (110) layers, 5.8 Å apart. DFT often gives a metal weak moments, outside its 4f shells, that the real one lacks, so this one's may not be real.", "This is the lowest state found from 15 collinear starts. The list's distances and energies, per Fe, are from rougher runs with fewer k-points, on the structure relaxed from parallel spins. With the two compared states relaxed and with the full k-points, this state lies 6.7 meV per Fe below the state without moments."]}}